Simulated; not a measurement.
{"formula": "Ba2MnInS5", "space_group": "Cmc2_1", "property": "lattice thermal conductivity", "of": {"temperature_K": 300}, "method": {"name": "harmonic phonons by finite displacements in r²SCAN+rVV10", "program": "Our DFT code for the forces and phonopy 4.13 for the interpolation, with our own scripts for the force constants and sums", "known_error": "In our tests of r²SCAN, 11 of 136 crystals with a measured structure had an imaginary mode, and in 7 crystals whose lowest mode was at 20i to 73i cm⁻¹, VASP's lay within 9 cm⁻¹ of it."}, "notes": ["Its magnetic state has less symmetry than its space group, as has any distortion that comes with it, which can split modes, and where it makes two kinds of one named point, the softer is listed.", "Wavevectors q are in the reciprocal axes of the conventional cell.", "The remaining notes are on the crystal's structure and ground state.", "Without a U, the gap in r²SCAN+rVV10 of a compound with moments on an open d shell can be several times too narrow.", "r²SCAN+rVV10 can choose the wrong magnetic order, or give one to a crystal that really has none."], "values": {"conductivity_W_per_m_K": null}, "structure": {"cell": {"a": 4.128, "b": 17.627, "c": 12.388}, "sites": [["Ba", "4a", 0, 0.1237, 0], ["Ba", "4a", 0, 0.1251, 0.3666], ["Mn", "4a", 0, 0.4375, 0.2475], ["In", "4a", 0, 0.2061, 0.6683], ["S", "4a", 0, 0.039, 0.6703], ["S", "4a", 0, 0.3063, 0.036], ["S", "4a", 0, 0.3115, 0.3165], ["S", "4a", 0, 0.3466, 0.6825], ["S", "4a", 0, 0.4953, 0.4066]], "relaxed_in": "r²SCAN+rVV10", "starting_structure": "a calculated one from the Alexandria database"}, "ground_state": {"method": "r²SCAN+rVV10", "program": "our DFT code", "energy_above_hull_meV_per_atom": 83, "magnetic_order": "antiferromagnetic"}, "notes_on_the_results": {"notes": ["No conductivity was calculated, since the Boltzmann equation needs every phonon to be real.", "There are imaginary modes at 2 of the 8 wavevectors that were calculated. The lowest calculated mode is 15i cm⁻¹ at q = (1/2, 1/2, 0). It has 47% of its kinetic energy on S, 31% on In and 16% on Ba. S moves furthest. So the crystal would probably distort at 0 K, unless zero-point motion prevents it. Heat can make such a structure stable, which harmonic phonons can't show. The interpolation between the waves goes down to 30i cm⁻¹, which may be its own error."]}, "run_times": {"this_property": ["Our DFT code, r²SCAN+rVV10 single point, 244 runs (spin-polarised): from 40 s (36 atoms, 64 k-points) to 3.5 min (72 atoms, 32 k-points) on 16 vCPUs, summing to 7.5 h.", "Our DFT code, PBEsol+U single point, 2 runs (36 atoms, 12 k-points, spin-polarised): 32 to 43 s each on 4 vCPUs (Intel Xeon).", "Our DFT code, PBEsol+U single point, 2 runs (36 atoms, spin-polarised): 31 s (48 k-points) and 35 s (64 k-points) on 16 vCPUs (AMD EPYC).", "Our DFT code, PBEsol+U search for the lowest filling of the orbitals (36 atoms, 4 k-points, spin-polarised, light settings): 33 s on 4 vCPUs (Intel Xeon).", "Our DFT code, PBEsol+U relaxation, 2 runs (36 atoms, 24 k-points, spin-polarised): 24 s (2 steps) and 70 s (12 steps) on 16 vCPUs (AMD EPYC).", "Our DFT code, PBEsol+U single point with band energies, 2 runs (36 atoms, 48 k-points, spin-polarised): 62 s (bands at 25 k-points) and 2.7 min (bands at 87 k-points) on 16 vCPUs (AMD EPYC).", "Our DFT code, PBEsol+U DFPT permittivity and Born charges with their ground state (36 atoms, 48 k-points, further k-points of its own for the field's response, spin-polarised): 5.1 min on 16 vCPUs (AMD EPYC).", "phonopy, phonon spectrum and thermal properties from given force constants (18 atoms): 6 s on 4 vCPUs (AMD EPYC).", "phonopy, phonon density of states from given force constants (18 atoms): 3 s on 4 vCPUs (AMD EPYC).", "Together these used 123 vCPU-hours."]}}